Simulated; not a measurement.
{"material": "amorphous Zn₀.₆Si₀.₄O₁.₄ on 4H-SiC", "family": "amorphous insulators on GaN and silicon carbide", "design": {"channel": "4H-SiC", "host": "Zn", "guest": "Si", "share": 0.4, "nitrogen": 0}, "what": "one periodic stack of amorphous Zn₀.₆Si₀.₄O₁.₄ and 4H-SiC(0001), with two interfaces", "formula": "Zn30C120H24O82Si140", "method": "Quenched from the melt with the learned potential PET-MAD, and partly relaxed in r²SCAN with the channel's inner planes held. The barriers use this stack's line-up, HSE06 edges for the channel, and dielectric-dependent PBE0 edges for the vibrating glass. The channel is two mirrored halves, whose backs are capped with hydrogen and face each other across a gap.", "check_against_measurements": {"summary": "Barriers for holes were compared with 18 photoemission values from three groups, mostly of simple oxides on GaN. A change of insulator within one group's values was 0.63 eV off, against 1.03 eV for predicting no change, but among the metal oxides alone it was hardly better than predicting no change. Barriers for electrons failed the same check (1.6 eV off, no better than no change), and oxynitrides, the interface's own dipole and the other properties are unchecked.", "properties": {"barrier for holes": {"bar": "missed, with an error in a change of 0.63 eV, where 0.5 was allowed and predicting no change gives 1.03", "least_change_taken_as_resolved": "0.65 eV"}}, "failed": {"barrier for electrons": "an error in a change of 1.63 eV, against a bar of 0.50 and 1.60 for predicting no change"}}, "known_limit": "Against 12 measured cases on GaN and SiC, ten of this method's conduction edges were within about 0.8 eV, as often high as low. MgO's was about 3 eV too low, and that of an oxide of Al and Ti 1.5 eV too high. So a change in the barrier for electrons between insulators was no better than predicting none.", "caveats": ["By our own rule, a cell is partly crystallised if its cations' strongest Bragg peak is over half a perfect crystal's. Glassy ones have 0.15 to 0.4 of it, and some lie between.", "The hybrid's gaps of these glasses can miss those of real films by about 2 eV either way. Silica's is 9.9 eV against a measured 8.9 (Afanas'ev and Stesmans, 2000), and MgO's barriers on GaN are 2.3 eV for holes and 0.1 for electrons, against a measured 1.2 and 2.8 (Supardan and colleagues, 2019)."], "quench_ps": 14.1, "partly_crystallised": false, "strongest_bragg_peak_of_the_cations": 0.194, "barriers_ev": {"electrons": -0.156, "holes": 2.908}, "r2scan_gap_at_one_k_point_ev": 1.491, "largest_force_left_ev_angstrom": 0.126, "structure_from_learned_potential": {"lattice_angstrom": [[9.228, 5.328, 0.0], [-9.228, 5.328, 0.0], [0.0, 0.0, 47.487]], "sites_fractional": [["Si", 0.0008, 0.4978, 0.5775], ["Si", 0.1642, 0.8313, 0.5769], ["Si", 0.9969, 0.0041, 0.5776], ["Si", 0.1753, 0.3384, 0.5775], ["Si", 0.3331, 0.6695, 0.5776], ["Si", 0.3321, 0.1658, 0.5788], ["Si", 0.506, 0.5055, 0.5757], ["Si", 0.6662, 0.8395, 0.5758], ["Si", 0.4942, 0.9974, 0.5784], ["Si", 0.6672, 0.339, 0.5767], ["Si", 0.837, 0.6723, 0.5743], ["Si", 0.8393, 0.1766, 0.5784], ["C", 0.1651, 0.6655, 0.564], ["C", 0.3315, 0.0003, 0.5643], ["C", 0.1675, 0.1683, 0.5647], ["C", 0.3381, 0.5049, 0.5641], ["C", 0.4973, 0.8352, 0.5635], ["C", 0.4982, 0.3332, 0.564], ["C", 0.6693, 0.6725, 0.5624], ["C", 0.8341, 0.0076, 0.5641], ["C", 0.6664, 0.1686, 0.5662], ["C", 0.8362, 0.5016, 0.5632], ["C", 0.002, 0.8395, 0.5635], ["C", 0.0055, 0.3358, 0.564], ["Si", 0.1663, 0.6663, 0.5243], ["Si", 0.333, 0.0001, 0.5245], ["Si", 0.1669, 0.1668, 0.5246], ["Si", 0.3341, 0.5009, 0.5242], ["Si", 0.4989, 0.8336, 0.5241], ["Si", 0.4991, 0.3327, 0.5242], ["Si", 0.6668, 0.6676, 0.5234], ["Si", 0.8338, 0.0019, 0.5243], ["Si", 0.6664, 0.1665, 0.5249], ["Si", 0.8341, 0.5, 0.5238], ["Si", 0.0007, 0.8349, 0.5239], ["Si", 0.001, 0.3334, 0.5243], ["C", 0.1667, 0.5, 0.5109], ["C", 0.3333, 0.8333, 0.5109], ["C", 0.1667, 1.0, 0.5109], ["C", 0.3333, 0.3333, 0.5109], ["C", 0.5, 0.6667, 0.5109], ["C", 0.5, 0.1667, 0.5109], ["C", 0.6667, 0.5, 0.5109], ["C", 0.8333, 0.8333, 0.5109], ["C", 0.6667, 1.0, 0.5109], ["C", 0.8333, 0.3333, 0.5109], ["C", 0.0, 0.6667, 0.5109], ["C", 0.0, 0.1667, 0.5109], ["Si", 0.1667, 0.5, 0.471], ["Si", 0.3333, 0.8333, 0.471], ["Si", 0.1667, 1.0, 0.471], ["Si", 0.3333, 0.3333, 0.471], ["Si", 0.5, 0.6667, 0.471], ["Si", 0.5, 0.1667, 0.471], ["Si", 0.6667, 0.5, 0.471], ["Si", 0.8333, 0.8333, 0.471], ["Si", 0.6667, 1.0, 0.471], ["Si", 0.8333, 0.3333, 0.471], ["Si", 0.0, 0.6667, 0.471], ["Si", 0.0, 0.1667, 0.471], ["C", 0.1667, 0.6667, 0.4578], ["C", 0.3333, 0.0, 0.4578], ["C", 0.1667, 0.1667, 0.4578], ["C", 0.3333, 0.5, 0.4578], ["C", 0.5, 0.8333, 0.4578], ["C", 0.5, 0.3333, 0.4578], ["C", 0.6667, 0.6667, 0.4578], ["C", 0.8333, 0.0, 0.4578], ["C", 0.6667, 0.1667, 0.4578], ["C", 0.8333, 0.5, 0.4578], ["C", 0.0, 0.8333, 0.4578], ["C", 0.0, 0.3333, 0.4578], ["Si", 0.1667, 0.6667, 0.418], ["Si", 0.3333, 0.0, 0.418], ["Si", 0.1667, 0.1667, 0.418], ["Si", 0.3333, 0.5, 0.418], ["Si", 0.5, 0.8333, 0.418], ["Si", 0.5, 0.3333, 0.418], ["Si", 0.6667, 0.6667, 0.418], ["Si", 0.8333, 0.0, 0.418], ["Si", 0.6667, 0.1667, 0.418], ["Si", 0.8333, 0.5, 0.418], ["Si", 0.0, 0.8333, 0.418], ["Si", 0.0, 0.3333, 0.418], ["C", 1.0, 0.5, 0.4049], ["C", 0.1667, 0.8333, 0.4049], ["C", 0.0, 0.0, 0.4049], ["C", 0.1667, 0.3333, 0.4049], ["C", 0.3333, 0.6667, 0.4049], ["C", 0.3333, 0.1667, 0.4049], ["C", 0.5, 0.5, 0.4049], ["C", 0.6667, 0.8333, 0.4049], ["C", 0.5, 1.0, 0.4049], ["C", 0.6667, 0.3333, 0.4049], ["C", 0.8333, 0.6667, 0.4049], ["C", 0.8333, 0.1667, 0.4049], ["Si", 1.0, 0.5, 0.365], ["Si", 0.1667, 0.8333, 0.365], ["Si", 0.0, 0.0, 0.365], ["Si", 0.1667, 0.3333, 0.365], ["Si", 0.3333, 0.6667, 0.365], ["Si", 0.3333, 0.1667, 0.365], ["Si", 0.5, 0.5, 0.365], ["Si", 0.6667, 0.8333, 0.365], ["Si", 0.5, 1.0, 0.365], ["Si", 0.6667, 0.3333, 0.365], ["Si", 0.8333, 0.6667, 0.365], ["Si", 0.8333, 0.1667, 0.365], ["C", 0.1667, 0.6667, 0.3517], ["C", 0.3333, 0.0, 0.3517], ["C", 0.1667, 0.1667, 0.3517], ["C", 0.3333, 0.5, 0.3517], ["C", 0.5, 0.8333, 0.3517], ["C", 0.5, 0.3333, 0.3517], ["C", 0.6667, 0.6667, 0.3517], ["C", 0.8333, 0.0, 0.3517], ["C", 0.6667, 0.1667, 0.3517], ["C", 0.8333, 0.5, 0.3517], ["C", 0.0, 0.8333, 0.3517], ["C", 0.0, 0.3333, 0.3517], ["H", 0.1667, 0.6667, 0.3292], ["H", 0.3333, 0.0, 0.3292], ["H", 0.1667, 0.1667, 0.3292], ["H", 0.3333, 0.5, 0.3292], ["H", 0.5, 0.8333, 0.3292], ["H", 0.5, 0.3333, 0.3292], ["H", 0.6667, 0.6667, 0.3292], ["H", 0.8333, 0.0, 0.3292], ["H", 0.6667, 0.1667, 0.3292], ["H", 0.8333, 0.5, 0.3292], ["H", 0.0, 0.8333, 0.3292], ["H", 0.0, 0.3333, 0.3292], ["Si", 0.0014, 0.5035, 0.0005], ["Si", 0.1695, 0.8321, 0.9988], ["Si", 0.0004, 0.997, 0.9987], ["Si", 0.1624, 0.3334, 0.9988], ["Si", 0.3331, 0.6663, 0.0011], ["Si", 0.3312, 0.1665, 0.9993], ["Si", 0.4986, 0.5002, 0.0007], ["Si", 0.6626, 0.8323, 0.0009], ["Si", 0.4997, 0.0016, 0.0006], ["Si", 0.666, 0.3355, 0.9984], ["Si", 0.8331, 0.6716, 0.9992], ["Si", 0.8331, 0.1712, 0.9998], ["C", 0.1685, 0.6682, 0.0135], ["C", 0.3324, 0.0009, 0.013], ["C", 0.1637, 0.1663, 0.0121], ["C", 0.3305, 0.4977, 0.0134], ["C", 0.499, 0.8345, 0.0141], ["C", 0.4985, 0.3333, 0.0124], ["C", 0.6661, 0.6675, 0.0136], ["C", 0.8331, 0.0001, 0.0116], ["C", 0.6662, 0.169, 0.0132], ["C", 0.8322, 0.5034, 0.0123], ["C", 0.0019, 0.8334, 0.0126], ["C", 0.9994, 0.3348, 0.0134], ["Si", 0.1671, 0.6672, 0.0531], ["Si", 0.3329, 0.0001, 0.0528], ["Si", 0.1659, 0.1664, 0.0525], ["Si", 0.3323, 0.4991, 0.0531], ["Si", 0.4998, 0.8336, 0.0534], ["Si", 0.4998, 0.3332, 0.0526], ["Si", 0.6668, 0.6667, 0.0532], ["Si", 0.8335, 0.0, 0.0525], ["Si", 0.6667, 0.1675, 0.0528], ["Si", 0.8329, 0.5007, 0.0525], ["Si", 0.0005, 0.8333, 0.0526], ["Si", 0.0, 0.3336, 0.0529], ["C", 0.1667, 0.5, 0.0662], ["C", 0.3333, 0.8333, 0.0662], ["C", 0.1667, 1.0, 0.0662], ["C", 0.3333, 0.3333, 0.0662], ["C", 0.5, 0.6667, 0.0662], ["C", 0.5, 0.1667, 0.0662], ["C", 0.6667, 0.5, 0.0662], ["C", 0.8333, 0.8333, 0.0662], ["C", 0.6667, 1.0, 0.0662], ["C", 0.8333, 0.3333, 0.0662], ["C", 0.0, 0.6667, 0.0662], ["C", 0.0, 0.1667, 0.0662], ["Si", 0.1667, 0.5, 0.106], ["Si", 0.3333, 0.8333, 0.106], ["Si", 0.1667, 1.0, 0.106], ["Si", 0.3333, 0.3333, 0.106], ["Si", 0.5, 0.6667, 0.106], ["Si", 0.5, 0.1667, 0.106], ["Si", 0.6667, 0.5, 0.106], ["Si", 0.8333, 0.8333, 0.106], ["Si", 0.6667, 1.0, 0.106], ["Si", 0.8333, 0.3333, 0.106], ["Si", 0.0, 0.6667, 0.106], ["Si", 0.0, 0.1667, 0.106], ["C", 0.1667, 0.6667, 0.1193], ["C", 0.3333, 0.0, 0.1193], ["C", 0.1667, 0.1667, 0.1193], ["C", 0.3333, 0.5, 0.1193], ["C", 0.5, 0.8333, 0.1193], ["C", 0.5, 0.3333, 0.1193], ["C", 0.6667, 0.6667, 0.1193], ["C", 0.8333, 0.0, 0.1193], ["C", 0.6667, 0.1667, 0.1193], ["C", 0.8333, 0.5, 0.1193], ["C", 0.0, 0.8333, 0.1193], ["C", 0.0, 0.3333, 0.1193], ["Si", 0.1667, 0.6667, 0.1591], ["Si", 0.3333, 0.0, 0.1591], ["Si", 0.1667, 0.1667, 0.1591], ["Si", 0.3333, 0.5, 0.1591], ["Si", 0.5, 0.8333, 0.1591], ["Si", 0.5, 0.3333, 0.1591], ["Si", 0.6667, 0.6667, 0.1591], ["Si", 0.8333, 0.0, 0.1591], ["Si", 0.6667, 0.1667, 0.1591], ["Si", 0.8333, 0.5, 0.1591], ["Si", 0.0, 0.8333, 0.1591], ["Si", 0.0, 0.3333, 0.1591], ["C", 1.0, 0.5, 0.1722], ["C", 0.1667, 0.8333, 0.1722], ["C", 0.0, 0.0, 0.1722], ["C", 0.1667, 0.3333, 0.1722], ["C", 0.3333, 0.6667, 0.1722], ["C", 0.3333, 0.1667, 0.1722], ["C", 0.5, 0.5, 0.1722], ["C", 0.6667, 0.8333, 0.1722], ["C", 0.5, 1.0, 0.1722], ["C", 0.6667, 0.3333, 0.1722], ["C", 0.8333, 0.6667, 0.1722], ["C", 0.8333, 0.1667, 0.1722], ["Si", 1.0, 0.5, 0.2121], ["Si", 0.1667, 0.8333, 0.2121], ["Si", 0.0, 0.0, 0.2121], ["Si", 0.1667, 0.3333, 0.2121], ["Si", 0.3333, 0.6667, 0.2121], ["Si", 0.3333, 0.1667, 0.2121], ["Si", 0.5, 0.5, 0.2121], ["Si", 0.6667, 0.8333, 0.2121], ["Si", 0.5, 1.0, 0.2121], ["Si", 0.6667, 0.3333, 0.2121], ["Si", 0.8333, 0.6667, 0.2121], ["Si", 0.8333, 0.1667, 0.2121], ["C", 0.1667, 0.6667, 0.2254], ["C", 0.3333, 0.0, 0.2254], ["C", 0.1667, 0.1667, 0.2254], ["C", 0.3333, 0.5, 0.2254], ["C", 0.5, 0.8333, 0.2254], ["C", 0.5, 0.3333, 0.2254], ["C", 0.6667, 0.6667, 0.2254], ["C", 0.8333, 0.0, 0.2254], ["C", 0.6667, 0.1667, 0.2254], ["C", 0.8333, 0.5, 0.2254], ["C", 0.0, 0.8333, 0.2254], ["C", 0.0, 0.3333, 0.2254], ["H", 0.1667, 0.6667, 0.2479], ["H", 0.3333, 0.0, 0.2479], ["H", 0.1667, 0.1667, 0.2479], ["H", 0.3333, 0.5, 0.2479], ["H", 0.5, 0.8333, 0.2479], ["H", 0.5, 0.3333, 0.2479], ["H", 0.6667, 0.6667, 0.2479], ["H", 0.8333, 0.0, 0.2479], ["H", 0.6667, 0.1667, 0.2479], ["H", 0.8333, 0.5, 0.2479], ["H", 0.0, 0.8333, 0.2479], ["H", 0.0, 0.3333, 0.2479], ["Zn", 0.4498, 0.3406, 0.7537], ["Zn", 0.9004, 0.0173, 0.828], ["Si", 0.7244, 0.5977, 0.7349], ["O", 0.3744, 0.2458, 0.7888], ["O", 0.3903, 0.5349, 0.6555], ["O", 0.1561, 0.6972, 0.6748], ["O", 0.4763, 0.8693, 0.6618], ["O", 0.884, 0.1761, 0.6622], ["O", 0.8231, 0.2768, 0.7638], ["O", 0.288, 0.4729, 0.8863], ["O", 0.8337, 0.1805, 0.9655], ["O", 0.4055, 0.0143, 0.7448], ["O", 0.6178, 0.7699, 0.8269], ["Si", 0.2311, 0.7018, 0.7964], ["Si", 0.7851, 0.1196, 0.7789], ["Si", 0.2883, 0.3984, 0.8559], ["Zn", 0.8134, 0.4332, 0.9406], ["O", 0.8745, 0.8247, 0.8135], ["O", 0.2863, 0.4911, 0.7176], ["O", 0.0297, 0.8603, 0.6655], ["Zn", 0.0561, 0.3428, 0.8103], ["O", 0.7004, 0.8233, 0.6609], ["Zn", 0.1392, 0.5291, 0.6954], ["Zn", 0.9791, 0.8087, 0.7812], ["Zn", 0.4468, 0.9114, 0.8966], ["O", 0.0037, 0.7874, 0.9206], ["O", 0.9228, 0.1659, 0.9134], ["O", 0.1553, 0.0145, 0.763], ["Zn", 0.9356, 0.7808, 0.8818], ["O", 0.1362, 0.5293, 0.7927], ["O", 0.6497, 0.9786, 0.9077], ["O", 0.3518, 0.7615, 0.822], ["O", 0.5641, 0.5415, 0.7496], ["O", 0.6725, 0.371, 0.6109], ["Si", 0.1641, 0.8522, 0.6795], ["Zn", 0.3363, 0.0024, 0.946], ["Zn", 0.4032, 0.2205, 0.652], ["O", 0.2014, 0.3503, 0.6117], ["O", 0.502, 0.331, 0.6853], ["O", 0.3997, 0.0471, 0.9081], ["O", 0.3709, 0.533, 0.8334], ["Zn", 0.4544, 0.6369, 0.7351], ["O", 0.0088, 0.5095, 0.9667], ["O", 0.6382, 0.8132, 0.9659], ["O", 0.6069, 0.0146, 0.776], ["O", 0.6636, 0.8534, 0.6094], ["Zn", 0.1273, 0.9078, 0.8288], ["O", 0.3191, 0.1967, 0.7271], ["O", 0.5257, 0.8412, 0.7299], ["O", 0.8337, 0.696, 0.9643], ["O", 0.0036, 0.4812, 0.6122], ["Si", 0.6868, 0.523, 0.6222], ["Zn", 0.1339, 0.9751, 0.6295], ["O", 0.1503, 0.817, 0.6111], ["O", 0.8011, 0.0077, 0.706], ["O", 0.4537, 0.7469, 0.871], ["O", 0.2984, 0.971, 0.6589], ["O", 0.8679, 0.0065, 0.8696], ["O", 0.4895, 0.6543, 0.9204], ["O", 0.1077, 0.4219, 0.6543], ["O", 0.8626, 0.0397, 0.7654], ["O", 0.3217, 0.1531, 0.6133], ["Zn", 0.5081, 0.7295, 0.6362], ["O", 0.8273, 0.6626, 0.6087], ["O", 0.3224, 0.16, 0.965], ["O", 0.5002, 0.5229, 0.9662], ["O", 0.1354, 0.7842, 0.7989], ["O", 0.7583, 0.4621, 0.7356], ["Zn", 0.8319, 0.9124, 0.7369], ["Zn", 0.0514, 0.2004, 0.882], ["Zn", 0.8256, 0.7496, 0.6702], ["Zn", 0.1262, 0.3884, 0.7476], ["O", 0.1898, 0.1781, 0.9036], ["O", 0.3532, 0.6646, 0.9665], ["Si", 0.1953, 0.1575, 0.786], ["Zn", 0.2069, 0.2125, 0.9417], ["Zn", 0.6661, 0.0574, 0.9446], ["O", 0.1797, 0.8294, 0.9645], ["O", 0.9581, 0.4693, 0.9155], ["O", 0.5633, 0.1583, 0.6546], ["O", 0.117, 0.3102, 0.8472], ["O", 0.662, 0.3387, 0.9645], ["O", 0.7003, 0.6526, 0.7047], ["O", 0.1276, 0.8954, 0.8666], ["O", 0.986, 0.0039, 0.6122], ["O", 0.4718, 0.981, 0.6126], ["O", 0.3694, 0.3068, 0.8531], ["Si", 0.3664, 0.6365, 0.8981], ["O", 0.4977, 0.9996, 0.9662], ["Si", 0.241, 0.3926, 0.6447], ["Zn", 0.9956, 0.3366, 0.9399], ["O", 0.8256, 0.877, 0.9201], ["Si", 0.4606, 0.9949, 0.6465], ["Si", 0.4732, 0.9133, 0.7552], ["O", 0.0453, 0.2533, 0.7109], ["Zn", 0.6822, 0.3367, 0.6757], ["O", 0.3275, 0.6696, 0.612], ["Si", 0.8503, 0.3741, 0.7356], ["Si", 0.4955, 0.6635, 0.954], ["Zn", 0.4896, 0.3826, 0.8212], ["Si", 0.7272, 0.6952, 0.8294], ["O", 0.8613, 0.408, 0.6579], ["O", 0.8568, 0.164, 0.8105], ["O", 0.3402, 0.7658, 0.7685], ["O", 0.7034, 0.5493, 0.655], ["Zn", 0.5347, 0.52, 0.6786], ["O", 0.0218, 0.4856, 0.7312], ["O", 0.1505, 0.2766, 0.7767], ["Zn", 0.098, 0.6635, 0.9327], ["O", 0.8538, 0.7478, 0.7487], ["Zn", 0.8199, 0.9913, 0.6356], ["Zn", 0.612, 0.8843, 0.69], ["Zn", 0.1577, 0.6588, 0.6326], ["Si", 0.931, 0.3331, 0.6399], ["Si", 0.2663, 0.0309, 0.7364], ["O", 0.1823, 0.9106, 0.712], ["O", 0.152, 0.3276, 0.9641], ["Si", 0.9179, 0.8356, 0.9424], ["O", 0.0005, 0.9801, 0.9634], ["O", 0.537, 0.516, 0.6102], ["Zn", 0.2441, 0.2897, 0.7015], ["O", 0.1128, 0.0733, 0.814], ["O", 0.8588, 0.2024, 0.6134], ["O", 0.6578, 0.5477, 0.8112], ["O", 0.2304, 0.2535, 0.6611], ["O", 0.795, 0.2579, 0.7088], ["Si", 0.8867, 0.1763, 0.6969], ["Zn", 0.2551, 0.0613, 0.8878], ["Si", 0.8118, 0.0022, 0.902], ["O", 0.2788, 0.7109, 0.91], ["O", 0.7646, 0.6813, 0.8613], ["Si", 0.4534, 0.7082, 0.8374]]}, "structure_after_r2scan": {"lattice_angstrom": [[9.228, 5.328, 0.0], [-9.228, 5.328, 0.0], [0.0, 0.0, 47.487]], "sites_fractional": [["Si", 0.9985, 0.4949, 0.5777], ["Si", 0.1637, 0.8289, 0.5769], ["Si", 0.9984, 0.0018, 0.5771], ["Si", 0.1721, 0.3346, 0.5767], ["Si", 0.3325, 0.6679, 0.5777], ["Si", 0.3312, 0.1635, 0.578], ["Si", 0.5053, 0.5023, 0.5762], ["Si", 0.6667, 0.8367, 0.5771], ["Si", 0.4949, 0.9976, 0.5785], ["Si", 0.6665, 0.3366, 0.5762], ["Si", 0.8365, 0.6703, 0.5747], ["Si", 0.8372, 0.1746, 0.5774], ["C", 0.164, 0.6628, 0.5642], ["C", 0.3314, 0.9978, 0.5642], ["C", 0.167, 0.1665, 0.564], ["C", 0.3375, 0.5028, 0.5645], ["C", 0.499, 0.8344, 0.5644], ["C", 0.4978, 0.3316, 0.5639], ["C", 0.6685, 0.6706, 0.5631], ["C", 0.8331, 0.0046, 0.5645], ["C", 0.6655, 0.1671, 0.5657], ["C", 0.8356, 0.5003, 0.5632], ["C", 0.0014, 0.8367, 0.5635], ["C", 0.0038, 0.3341, 0.5638], ["Si", 0.1659, 0.6656, 0.5243], ["Si", 0.333, 0.9995, 0.5244], ["Si", 0.1667, 0.1663, 0.5242], ["Si", 0.3344, 0.5007, 0.5243], ["Si", 0.4995, 0.8334, 0.5244], ["Si", 0.499, 0.3325, 0.5241], ["Si", 0.6665, 0.6675, 0.5237], ["Si", 0.8334, 0.0011, 0.5243], ["Si", 0.6661, 0.1663, 0.5246], ["Si", 0.8342, 0.4999, 0.5238], ["Si", 0.0005, 0.8343, 0.5238], ["Si", 0.0007, 0.3334, 0.524], ["C", 0.1667, 0.5, 0.5109], ["C", 0.3333, 0.8333, 0.5109], ["C", 0.1667, 1.0, 0.5109], ["C", 0.3333, 0.3333, 0.5109], ["C", 0.5, 0.6667, 0.5109], ["C", 0.5, 0.1667, 0.5109], ["C", 0.6667, 0.5, 0.5109], ["C", 0.8333, 0.8333, 0.5109], ["C", 0.6667, 1.0, 0.5109], ["C", 0.8333, 0.3333, 0.5109], ["C", 0.0, 0.6667, 0.5109], ["C", 0.0, 0.1667, 0.5109], ["Si", 0.1667, 0.5, 0.471], ["Si", 0.3333, 0.8333, 0.471], ["Si", 0.1667, 1.0, 0.471], ["Si", 0.3333, 0.3333, 0.471], ["Si", 0.5, 0.6667, 0.471], ["Si", 0.5, 0.1667, 0.471], ["Si", 0.6667, 0.5, 0.471], ["Si", 0.8333, 0.8333, 0.471], ["Si", 0.6667, 1.0, 0.471], ["Si", 0.8333, 0.3333, 0.471], ["Si", 0.0, 0.6667, 0.471], ["Si", 0.0, 0.1667, 0.471], ["C", 0.1667, 0.6667, 0.4578], ["C", 0.3333, 0.0, 0.4578], ["C", 0.1667, 0.1667, 0.4578], ["C", 0.3333, 0.5, 0.4578], ["C", 0.5, 0.8333, 0.4578], ["C", 0.5, 0.3333, 0.4578], ["C", 0.6667, 0.6667, 0.4578], ["C", 0.8333, 0.0, 0.4578], ["C", 0.6667, 0.1667, 0.4578], ["C", 0.8333, 0.5, 0.4578], ["C", 0.0, 0.8333, 0.4578], ["C", 0.0, 0.3333, 0.4578], ["Si", 0.1667, 0.6667, 0.418], ["Si", 0.3333, 0.0, 0.418], ["Si", 0.1667, 0.1667, 0.418], ["Si", 0.3333, 0.5, 0.418], ["Si", 0.5, 0.8333, 0.418], ["Si", 0.5, 0.3333, 0.418], ["Si", 0.6667, 0.6667, 0.418], ["Si", 0.8333, 0.0, 0.418], ["Si", 0.6667, 0.1667, 0.418], ["Si", 0.8333, 0.5, 0.418], ["Si", 0.0, 0.8333, 0.418], ["Si", 0.0, 0.3333, 0.418], ["C", 1.0, 0.5, 0.4049], ["C", 0.1667, 0.8333, 0.4049], ["C", 0.0, 0.0, 0.4049], ["C", 0.1667, 0.3333, 0.4049], ["C", 0.3333, 0.6667, 0.4049], ["C", 0.3333, 0.1667, 0.4049], ["C", 0.5, 0.5, 0.4049], ["C", 0.6667, 0.8333, 0.4049], ["C", 0.5, 1.0, 0.4049], ["C", 0.6667, 0.3333, 0.4049], ["C", 0.8333, 0.6667, 0.4049], ["C", 0.8333, 0.1667, 0.4049], ["Si", 1.0, 0.5, 0.365], ["Si", 0.1667, 0.8333, 0.365], ["Si", 0.0, 0.0, 0.365], ["Si", 0.1667, 0.3333, 0.365], ["Si", 0.3333, 0.6667, 0.365], ["Si", 0.3333, 0.1667, 0.365], ["Si", 0.5, 0.5, 0.365], ["Si", 0.6667, 0.8333, 0.365], ["Si", 0.5, 1.0, 0.365], ["Si", 0.6667, 0.3333, 0.365], ["Si", 0.8333, 0.6667, 0.365], ["Si", 0.8333, 0.1667, 0.365], ["C", 0.1667, 0.6667, 0.3517], ["C", 0.3333, 0.0, 0.3517], ["C", 0.1667, 0.1667, 0.3517], ["C", 0.3333, 0.5, 0.3517], ["C", 0.5, 0.8333, 0.3517], ["C", 0.5, 0.3333, 0.3517], ["C", 0.6667, 0.6667, 0.3517], ["C", 0.8333, 0.0, 0.3517], ["C", 0.6667, 0.1667, 0.3517], ["C", 0.8333, 0.5, 0.3517], ["C", 0.0, 0.8333, 0.3517], ["C", 0.0, 0.3333, 0.3517], ["H", 0.1667, 0.6667, 0.3292], ["H", 0.3333, 0.0, 0.3292], ["H", 0.1667, 0.1667, 0.3292], ["H", 0.3333, 0.5, 0.3292], ["H", 0.5, 0.8333, 0.3292], ["H", 0.5, 0.3333, 0.3292], ["H", 0.6667, 0.6667, 0.3292], ["H", 0.8333, 0.0, 0.3292], ["H", 0.6667, 0.1667, 0.3292], ["H", 0.8333, 0.5, 0.3292], ["H", 0.0, 0.8333, 0.3292], ["H", 0.0, 0.3333, 0.3292], ["Si", 0.0008, 0.5017, 0.0006], ["Si", 0.1705, 0.8305, 0.999], ["Si", 0.0002, 0.9943, 0.999], ["Si", 0.1615, 0.3307, 0.9987], ["Si", 0.3329, 0.6642, 0.0012], ["Si", 0.3316, 0.1651, 0.9995], ["Si", 0.4984, 0.4978, 0.0014], ["Si", 0.662, 0.8295, 0.0013], ["Si", 0.5, 0.0001, 0.0005], ["Si", 0.6664, 0.3345, 0.9986], ["Si", 0.8331, 0.669, 0.9999], ["Si", 0.8325, 0.1683, 0.9999], ["C", 0.1684, 0.6661, 0.0136], ["C", 0.3331, 0.9998, 0.013], ["C", 0.1636, 0.1644, 0.0121], ["C", 0.3297, 0.4955, 0.0135], ["C", 0.4987, 0.8328, 0.0141], ["C", 0.4985, 0.3315, 0.0127], ["C", 0.6661, 0.6657, 0.0139], ["C", 0.8329, 0.9977, 0.0116], ["C", 0.6664, 0.1674, 0.0132], ["C", 0.8324, 0.5017, 0.0127], ["C", 0.0023, 0.8317, 0.0128], ["C", 0.9987, 0.3328, 0.0132], ["Si", 0.1672, 0.6668, 0.0531], ["Si", 0.3331, 0.9999, 0.0527], ["Si", 0.1658, 0.1661, 0.0524], ["Si", 0.3318, 0.4985, 0.053], ["Si", 0.4996, 0.8333, 0.0534], ["Si", 0.4997, 0.3327, 0.0527], ["Si", 0.6668, 0.6664, 0.0533], ["Si", 0.8333, 0.9995, 0.0525], ["Si", 0.6666, 0.1672, 0.0527], ["Si", 0.8329, 0.5003, 0.0526], ["Si", 0.0008, 0.833, 0.0527], ["Si", 0.9998, 0.3332, 0.0528], ["C", 0.1667, 0.5, 0.0662], ["C", 0.3333, 0.8333, 0.0662], ["C", 0.1667, 1.0, 0.0662], ["C", 0.3333, 0.3333, 0.0662], ["C", 0.5, 0.6667, 0.0662], ["C", 0.5, 0.1667, 0.0662], ["C", 0.6667, 0.5, 0.0662], ["C", 0.8333, 0.8333, 0.0662], ["C", 0.6667, 1.0, 0.0662], ["C", 0.8333, 0.3333, 0.0662], ["C", 0.0, 0.6667, 0.0662], ["C", 0.0, 0.1667, 0.0662], ["Si", 0.1667, 0.5, 0.106], ["Si", 0.3333, 0.8333, 0.106], ["Si", 0.1667, 1.0, 0.106], ["Si", 0.3333, 0.3333, 0.106], ["Si", 0.5, 0.6667, 0.106], ["Si", 0.5, 0.1667, 0.106], ["Si", 0.6667, 0.5, 0.106], ["Si", 0.8333, 0.8333, 0.106], ["Si", 0.6667, 1.0, 0.106], ["Si", 0.8333, 0.3333, 0.106], ["Si", 0.0, 0.6667, 0.106], ["Si", 0.0, 0.1667, 0.106], ["C", 0.1667, 0.6667, 0.1193], ["C", 0.3333, 0.0, 0.1193], ["C", 0.1667, 0.1667, 0.1193], ["C", 0.3333, 0.5, 0.1193], ["C", 0.5, 0.8333, 0.1193], ["C", 0.5, 0.3333, 0.1193], ["C", 0.6667, 0.6667, 0.1193], ["C", 0.8333, 0.0, 0.1193], ["C", 0.6667, 0.1667, 0.1193], ["C", 0.8333, 0.5, 0.1193], ["C", 0.0, 0.8333, 0.1193], ["C", 0.0, 0.3333, 0.1193], ["Si", 0.1667, 0.6667, 0.1591], ["Si", 0.3333, 0.0, 0.1591], ["Si", 0.1667, 0.1667, 0.1591], ["Si", 0.3333, 0.5, 0.1591], ["Si", 0.5, 0.8333, 0.1591], ["Si", 0.5, 0.3333, 0.1591], ["Si", 0.6667, 0.6667, 0.1591], ["Si", 0.8333, 0.0, 0.1591], ["Si", 0.6667, 0.1667, 0.1591], ["Si", 0.8333, 0.5, 0.1591], ["Si", 0.0, 0.8333, 0.1591], ["Si", 0.0, 0.3333, 0.1591], ["C", 1.0, 0.5, 0.1722], ["C", 0.1667, 0.8333, 0.1722], ["C", 0.0, 0.0, 0.1722], ["C", 0.1667, 0.3333, 0.1722], ["C", 0.3333, 0.6667, 0.1722], ["C", 0.3333, 0.1667, 0.1722], ["C", 0.5, 0.5, 0.1722], ["C", 0.6667, 0.8333, 0.1722], ["C", 0.5, 1.0, 0.1722], ["C", 0.6667, 0.3333, 0.1722], ["C", 0.8333, 0.6667, 0.1722], ["C", 0.8333, 0.1667, 0.1722], ["Si", 1.0, 0.5, 0.2121], ["Si", 0.1667, 0.8333, 0.2121], ["Si", 0.0, 0.0, 0.2121], ["Si", 0.1667, 0.3333, 0.2121], ["Si", 0.3333, 0.6667, 0.2121], ["Si", 0.3333, 0.1667, 0.2121], ["Si", 0.5, 0.5, 0.2121], ["Si", 0.6667, 0.8333, 0.2121], ["Si", 0.5, 1.0, 0.2121], ["Si", 0.6667, 0.3333, 0.2121], ["Si", 0.8333, 0.6667, 0.2121], ["Si", 0.8333, 0.1667, 0.2121], ["C", 0.1667, 0.6667, 0.2254], ["C", 0.3333, 0.0, 0.2254], ["C", 0.1667, 0.1667, 0.2254], ["C", 0.3333, 0.5, 0.2254], ["C", 0.5, 0.8333, 0.2254], ["C", 0.5, 0.3333, 0.2254], ["C", 0.6667, 0.6667, 0.2254], ["C", 0.8333, 0.0, 0.2254], ["C", 0.6667, 0.1667, 0.2254], ["C", 0.8333, 0.5, 0.2254], ["C", 0.0, 0.8333, 0.2254], ["C", 0.0, 0.3333, 0.2254], ["H", 0.1667, 0.6667, 0.2479], ["H", 0.3333, 0.0, 0.2479], ["H", 0.1667, 0.1667, 0.2479], ["H", 0.3333, 0.5, 0.2479], ["H", 0.5, 0.8333, 0.2479], ["H", 0.5, 0.3333, 0.2479], ["H", 0.6667, 0.6667, 0.2479], ["H", 0.8333, 0.0, 0.2479], ["H", 0.6667, 0.1667, 0.2479], ["H", 0.8333, 0.5, 0.2479], ["H", 0.0, 0.8333, 0.2479], ["H", 0.0, 0.3333, 0.2479], ["Zn", 0.4587, 0.3081, 0.7556], ["Zn", 0.9052, 0.9757, 0.8288], ["Si", 0.7458, 0.5609, 0.7357], ["O", 0.3793, 0.218, 0.7907], ["O", 0.3652, 0.5193, 0.654], ["O", 0.1543, 0.6777, 0.6743], ["O", 0.5044, 0.8896, 0.6617], ["O", 0.8868, 0.1494, 0.6603], ["O", 0.8274, 0.2341, 0.7627], ["O", 0.2881, 0.4512, 0.8866], ["O", 0.8309, 0.1704, 0.9654], ["O", 0.41, 0.9754, 0.7437], ["O", 0.6304, 0.7291, 0.827], ["Si", 0.2411, 0.6641, 0.7969], ["Si", 0.7895, 0.0722, 0.7759], ["Si", 0.288, 0.366, 0.8579], ["Zn", 0.815, 0.4245, 0.9409], ["O", 0.8876, 0.7831, 0.8162], ["O", 0.2943, 0.4662, 0.7167], ["O", 0.0269, 0.8438, 0.6652], ["Zn", 0.0585, 0.301, 0.8087], ["O", 0.6377, 0.7359, 0.6665], ["Zn", 0.1474, 0.5099, 0.6948], ["Zn", 0.9906, 0.7591, 0.7847], ["Zn", 0.4378, 0.8955, 0.9], ["O", 0.0074, 0.7766, 0.9221], ["O", 0.9064, 0.1447, 0.9122], ["O", 0.1704, 0.9835, 0.7635], ["Zn", 0.9472, 0.7683, 0.8833], ["O", 0.1406, 0.4931, 0.7941], ["O", 0.6377, 0.9475, 0.9083], ["O", 0.3689, 0.7229, 0.8208], ["O", 0.5783, 0.5044, 0.7473], ["O", 0.6738, 0.3653, 0.6106], ["Si", 0.161, 0.8326, 0.6788], ["Zn", 0.3395, 0.0038, 0.9462], ["Zn", 0.4035, 0.2309, 0.6492], ["O", 0.1859, 0.3388, 0.6109], ["O", 0.4857, 0.3456, 0.6851], ["O", 0.3999, 0.0411, 0.9079], ["O", 0.3845, 0.4934, 0.8346], ["Zn", 0.4698, 0.6018, 0.7336], ["O", 0.0068, 0.507, 0.9668], ["O", 0.6361, 0.8097, 0.9658], ["O", 0.6096, 0.9737, 0.7758], ["O", 0.6681, 0.8465, 0.6116], ["Zn", 0.1385, 0.8759, 0.8305], ["O", 0.3372, 0.1689, 0.7275], ["O", 0.5307, 0.8057, 0.7296], ["O", 0.8336, 0.6919, 0.9651], ["O", 0.9951, 0.4741, 0.613], ["Si", 0.6891, 0.5165, 0.6222], ["Zn", 0.1363, 0.9716, 0.63], ["O", 0.1483, 0.8125, 0.611], ["O", 0.8217, 0.96, 0.6997], ["O", 0.4652, 0.7157, 0.87], ["O", 0.2939, 0.9503, 0.6583], ["O", 0.8589, 0.9792, 0.8692], ["O", 0.4879, 0.6385, 0.9209], ["O", 0.093, 0.4004, 0.6548], ["O", 0.853, 0.987, 0.7592], ["O", 0.3202, 0.149, 0.6123], ["Zn", 0.4962, 0.7223, 0.6365], ["O", 0.8269, 0.6592, 0.6092], ["O", 0.3226, 0.1578, 0.9651], ["O", 0.5009, 0.519, 0.967], ["O", 0.1518, 0.7522, 0.8018], ["O", 0.7614, 0.4135, 0.7313], ["Zn", 0.8358, 0.8518, 0.7329], ["Zn", 0.0392, 0.1767, 0.882], ["Zn", 0.823, 0.7423, 0.6705], ["Zn", 0.1313, 0.3392, 0.7439], ["O", 0.1773, 0.1595, 0.9043], ["O", 0.3531, 0.6608, 0.9664], ["Si", 0.2007, 0.1219, 0.786], ["Zn", 0.1924, 0.1931, 0.9426], ["Zn", 0.6666, 0.0213, 0.9466], ["O", 0.1842, 0.827, 0.9647], ["O", 0.9593, 0.4567, 0.9157], ["O", 0.5439, 0.1635, 0.6561], ["O", 0.1204, 0.2817, 0.847], ["O", 0.6634, 0.3411, 0.9648], ["O", 0.7546, 0.6596, 0.7088], ["O", 0.1362, 0.8943, 0.868], ["O", 0.9897, 0.9993, 0.6117], ["O", 0.4801, 0.9891, 0.613], ["O", 0.3641, 0.2667, 0.8568], ["Si", 0.3706, 0.6183, 0.8972], ["O", 0.5, 0.9968, 0.9661], ["Si", 0.2247, 0.3729, 0.6438], ["Zn", 0.9891, 0.3205, 0.9396], ["O", 0.8246, 0.8618, 0.9206], ["Si", 0.4626, 0.9985, 0.6469], ["Si", 0.4758, 0.8745, 0.7549], ["O", 0.0614, 0.2105, 0.7085], ["Zn", 0.6714, 0.3435, 0.6755], ["O", 0.326, 0.6712, 0.612], ["Si", 0.8548, 0.3252, 0.7335], ["Si", 0.494, 0.656, 0.9543], ["Zn", 0.4886, 0.3464, 0.8245], ["Si", 0.7383, 0.6551, 0.8318], ["O", 0.8478, 0.3779, 0.6606], ["O", 0.8663, 0.1143, 0.8071], ["O", 0.3412, 0.7282, 0.768], ["O", 0.709, 0.5331, 0.6553], ["Zn", 0.5323, 0.534, 0.6751], ["O", 0.0259, 0.4402, 0.7296], ["O", 0.1526, 0.2369, 0.775], ["Zn", 0.1009, 0.6526, 0.9339], ["O", 0.8689, 0.6886, 0.7544], ["Zn", 0.8283, 0.0031, 0.6311], ["Zn", 0.6134, 0.8677, 0.6914], ["Zn", 0.1529, 0.6523, 0.6318], ["Si", 0.9235, 0.3215, 0.6399], ["Si", 0.2754, 0.0013, 0.7362], ["O", 0.182, 0.8863, 0.7116], ["O", 0.1478, 0.3204, 0.9639], ["Si", 0.9207, 0.8274, 0.943], ["O", 0.0021, 0.9756, 0.9634], ["O", 0.5378, 0.5095, 0.611], ["Zn", 0.2756, 0.2736, 0.6996], ["O", 0.1165, 0.0388, 0.8139], ["O", 0.8518, 0.1964, 0.6128], ["O", 0.6662, 0.5023, 0.8152], ["O", 0.2207, 0.2332, 0.6586], ["O", 0.8042, 0.2011, 0.7089], ["Si", 0.9019, 0.134, 0.6948], ["Zn", 0.2747, 0.0775, 0.8853], ["Si", 0.8013, 0.9777, 0.9015], ["O", 0.2806, 0.6942, 0.9076], ["O", 0.7752, 0.6505, 0.8641], ["Si", 0.4668, 0.6706, 0.8375]]}, "definitions": "The barrier for holes is the channel's valence edge less the insulator's, and that for electrons is the insulator's conduction edge less the channel's. By our own rule, the glass's valence edge passes over one filled level for every 20 anions, which in oxides usually puts it 0.2 to 0.7 eV under the highest, and with nitrogen can put it further. Its conduction edge passes over up to as many empty levels that are spread over fewer than ten atoms.", "run_times": ["r²SCAN and HSE06 on the channel's crystal (8 atoms): 8 s on 16 vCPUs (Intel Xeon).", "melt, quench and vibrations of the glass with PET-MAD, 6 runs (127 atoms): 2,845 to 3,026 s each on 4 vCPUs (AMD EPYC).", "r²SCAN relaxation of the glass in the DFT code, 6 runs (127 atoms): 466 to 552 s each on 16 vCPUs (AMD EPYC, Intel Xeon).", "levels of the glass in the DFT code, once with HSE06 and twice with dielectric-dependent PBE0, 6 runs (127 atoms): 373 to 699 s each on 16 vCPUs (AMD EPYC).", "melt and quench of the insulator on the channel with PET-MAD, 10 runs (300 atoms): 920 to 1,855 s each on 16 vCPUs (AMD EPYC, Intel Xeon).", "r²SCAN relaxation of the stack in the DFT code, 10 runs (396 atoms): 322 to 882 s each on 16 vCPUs (Intel Xeon)."]}